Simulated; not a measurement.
{"formula": "NaLi2YCl6", "space_group": "R3", "property": "spin–orbit splittings at the band edges", "method": {"name": "r²SCAN with spin–orbit coupling", "program": "dft", "known_error": "In our tests on 11 semiconductors with no atom heavier than tellurium, r²SCAN's split-off energies were typically 5% under the measured ones (in Carrier and Wei, arXiv:cond-mat/0403409), while its gaps are usually too narrow, and its spin splittings have had only one test against measurement (Sakano et al., arXiv:1205.3005)."}, "notes": ["The bands, and so the gap, were made self-consistent with spin–orbit coupling, with no atom moved.", "Coordinates of k are in the reciprocal axes of the conventional cell.", "The remaining notes are on the crystal's structure and ground state.", "The gap of a halide in r²SCAN is typically 25 to 35% too narrow, by our tests."], "caution": "Some of these results are doubtful; see the notes after them.", "structure": {"cell": {"a": 6.622, "c": 18.201}, "sites": [["Na", "3a", 0, 0, 0], ["Li", "3a", 0, 0, 0.2008], ["Li", "3a", 0, 0, 0.7041], ["Y", "3a", 0, 0, 0.5075], ["Cl", "9b", 0.0191, 0.3422, 0.7707], ["Cl", "9b", 0.0442, 0.6987, 0.2682]], "relaxed_in": "r²SCAN", "starting_structure": "a calculated one from the Alexandria database"}, "values": {"r²SCAN_gap_without_the_coupling_eV": 5.71, "r²SCAN_gap_with_the_coupling_eV": 5.67, "valence_top_at": "near k = (0.03, 0, 0.03)", "conduction_bottom_at": "near k = (0.11, 0.42, 0.69)", "valence_spin_splitting_meV": 4, "valence_spin_splitting_coefficient_α_eV_Å": 0.07, "conduction_spin_splitting_meV": 18, "conduction_spin_splitting_coefficient_α_eV_Å": 0.09}, "ground_state": {"method": "r²SCAN", "program": "dft", "energy_above_hull_meV_per_atom": 5, "magnetic_order": "none"}, "notes_on_the_results": {"notes": ["Without the coupling, the valence edge at Γ has three levels within 37 meV. With it, the second pair of levels there lies 26 meV lower than the first, and the third 133 meV lower. The closest fit to one threefold level has a split-off energy of 116 meV. That doesn't count as a value, since without the coupling another level lies only 214 meV beyond them, and may be among those pairs.", "Without the coupling, the conduction edge at the zone-boundary point k = (0, 0.5, 1) has three levels within 238 meV. With it, the second pair of levels there lies 151 meV higher than the first, and the third 249 meV higher. The closest fit to one threefold level has a split-off energy of 61 meV. That doesn't count as a value, since unrelated levels can fit an energy so far under their spread by chance.", "Spins at the valence edge: the band's two branches lie 3.6 meV apart. The edge lies 0.032 Å⁻¹ from Γ, where time reversal makes them meet, and under 1 meV higher than the band there. Near Γ they part by 2αk, with a linear coefficient α of 0.07 eV Å across [0 0 1] and under 0.05 along it. The spins circle round the point at right angles to k, in Rashba's pattern. Their component along any one axis makes up at most 48% of their squared length, with each direction of k weighted by its splitting squared. Rashba's pattern makes up 95% of the spins' squared length, with the same weights.", "Spins at the conduction edge: the band's two branches lie 18 meV apart. The edge lies 0.152 Å⁻¹ from the zone-boundary point k = (0, 0.5, 1), where time reversal makes them meet, and 9.0 meV lower than the band there. Near that point they part by 2αk, with a linear coefficient α of 0.09 eV Å roughly along [0 3 1] and next to nothing across it. The spins keep mostly to one axis, along [0 1 −1]. Their component along it makes up 99% of their squared length, with each direction of k weighted by its splitting squared. The points that are equivalent to it, or nearly, have other axes, and over them all the share is 86%. Rashba's pattern makes up 41% of the spins' squared length, with the same weights."]}, "run_times": {"this_property": ["r²SCAN+SOC single point with band energies (10 atoms, 50 k-points, with a search for the band edges over many further k-points): 30 s on 16 vCPUs (Intel Xeon)."]}}